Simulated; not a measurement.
{"formula": "Na4Ni3Sb2O10", "space_group": "C2/m", "property": "refractive index and optical absorption", "method": {"name": "r²SCAN+U by independent particles, moved to HSE06's gap, without excitons, local fields, phonons or spin–orbit coupling", "program": "dft", "known_error": "We have no test on magnets, and in our tests on 54 other crystals with direct gaps over 1.2 eV, it missed the refractive index measured below the gap by 3% on average."}, "notes": ["In a magnet one shift for all transitions is crude, and those within an ion's own shell, which colour many such crystals, are missing. If p, d or f levels of Sb form a band edge, spin–orbit coupling mixes them, which can brighten a weak or forbidden transition, though not one that parity forbids, and can shrink the spread between polarisations.", "The onsets share the error of HSE06's gap. In our tests on 44 magnetic insulators of 3d metals, HSE06 missed the measured gap, mostly an edge of absorption, by 0.7 eV on average, and was usually too wide.", "The remaining notes are on the crystal's structure and ground state.", "In our tests on oxides of divalent Mn or Ni, the gap in r²SCAN with a U was mostly too narrow, by up to 1.8 eV.", "r²SCAN+U can choose the wrong magnetic order, or give one to a crystal that really has none."], "values": {"refractive_index_at_long_wavelengths": 1.84, "electronic_permittivity": 3.37, "refractive_index_at_589_nm": 1.87, "refractive_index_at_589_nm_by_polarisation": {"perpendicular to the ab plane": 1.79, "along b": 1.9, "along a": 1.91}, "birefringence_at_long_wavelengths": 0.112, "birefringence_at_589_nm": 0.123, "abbe_number": 36, "onset_of_direct_absorption_at_1_per_μm_eV": 4.66, "onset_above_band_gap_eV": 0.9, "onset_of_direct_absorption_at_10_per_μm_eV": 5.29, "direct_absorption_at_589_nm_per_μm": 0, "efficiency_of_an_ideal_solar_cell_0.5_μm_thick_by_direct_absorption_percent": 0.0}, "structure": {"cell": {"a": 5.265, "b": 15.297, "c": 5.646, "beta": 107.07}, "sites": [["Na", "4g", 0, 0.0941, 0], ["Na", "4g", 0, 0.3001, 0], ["Ni", "2c", 0, 0, 0.5], ["Ni", "4h", 0, 0.1998, 0.5], ["Sb", "4h", 0, 0.3969, 0.5], ["O", "4i", 0.2807, 0, 0.3052], ["O", "8j", 0.228, 0.3054, 0.7089], ["O", "8j", 0.2427, 0.1017, 0.6936]], "relaxed_in": "r²SCAN+U (U = 2.4 eV on Ni)", "starting_structure": "a calculated one from the Materials Project"}, "ground_state": {"method": "r²SCAN+U", "program": "dft", "energy_above_hull_meV_per_atom": 18, "magnetic_order": "antiferromagnetic"}, "notes_on_the_results": {"notes": ["Every transition is moved up by 1.00 eV, which makes the least direct gap 3.79 eV, as in HSE06. The band gap in HSE06 is 3.77 eV, and without phonons nothing is absorbed between the two.", "The transition across r²SCAN+U's least direct gap is forbidden or nearly so: its Kane energy 2|p|²/m is under 0.01 eV. The first transition at that point whose mean Kane energy is 1 eV or more lies 1.25 eV higher.", "Direct absorption that is under 1 per μm, but can still matter in a thick piece, begins at the least direct gap of 3.79 eV.", "Some polarisation reaches 1 per μm at 4.55 eV, and at 5.00 eV all of them do, a spread of 0.45 eV. The first polarisation lies at 24° from b and the last at 5° from c, 89° apart.", "Up to 11 eV, the mean ε₂, smoothed by 0.1 eV, has peaks of 1.8 at 5.6 eV and 2.6 at 7.9 eV."]}, "run_times": {"this_property": ["HSE06 single point with band energies (38 atoms, 20 k-points, bands at 7 k-points, spin-polarised): 1.9 min on 32 vCPUs (Intel Xeon).", "r²SCAN+U single point with independent-particle optics (38 atoms, 120 k-points, 60-point k-mesh for the optics, 310 bands, k·p interpolation between the k-points, spin-polarised): 5.0 min on 16 vCPUs (Intel Xeon).", "r²SCAN+U single point with independent-particle optics (38 atoms, 120 k-points, 1 k-point for the optics, 86 empty bands, spin-polarised): 7.0 min on 16 vCPUs (Intel Xeon).", "Together these used 4.2 vCPU-hours."]}}